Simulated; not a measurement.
{"formula": "BaV(SO4)2", "space_group": "R-3", "property": "magnetic ordering temperature, exchange couplings and magnons", "method": {"name": "r²SCAN+U (U = 1 eV on V) fit to collinear orders' energies, with a classical Monte Carlo", "program": "The DFT code and UppASD 6.0.2", "known_error": "On oxides and fluorides with a U it was mostly too low, and came within a quarter of the measured ordering temperature for 7 of 9 in our first test but only 1 of 11 in a second, where it gave 0.1 to 2 times the measured one, and it was far too high for a ferromagnetic iodide."}, "notes": ["These values belong to the calculated collinear order, which may well not be the real one, and another order would have others.", "The couplings are from the energies of collinear orders, with the relaxed crystal held. 6 runs were made, in cells of up to 24 atoms. The k-meshes have 36 to 49 points.", "They are fitted to E = −Σ J e·e over pairs of unit vectors, so a positive J favours parallel spins. There are 3 couplings, out to 9.3 Å, which take in those of longer bonds. The fit has no separate term for one bond within that reach, at 8.54 Å, so its coupling is either missing or taken in by others. They have as many terms as there are energies, so nothing tests the fit.", "The Curie–Weiss temperature is much rougher than an ordering temperature, and can have the wrong sign where couplings compete.", "A coupling's neighbours are the number of such pairs that an atom of its first site has, on average.", "With the same couplings, quantum spins S would have mean-field and Curie–Weiss temperatures (S + 1)/S times as large as these classical ones.", "With a U the couplings and magnons may still be too strong. Classical spins order too low, which can hide that in the temperature.", "The remaining notes are on the crystal's structure and ground state.", "In our tests on oxides, the gap in r²SCAN with a U missed measured ones by 0.5 eV on average, and was about as often too wide as too narrow.", "r²SCAN+U can choose the wrong magnetic order, or give one to a crystal that really has none."], "caution": "Some of these results are doubtful; see the notes after them.", "values": {"curie_temperature_K": 2.0, "mean_field_temperature_K": 3.6, "curie_weiss_temperature_K": 3.6, "model_keeps_the_order": true, "magnon_bandwidth_meV": 0.92, "spin_wave_stiffness_meV_Å2": 1.3, "exchange_stiffness_pJ_per_m": 0.01, "mean_spins_with_what_they_induce_μB": {"V": 3.0}, "chief_couplings": [{"pair": "V–V", "distance_Å": 4.93, "neighbours": 6, "J_meV": 0.15}, {"pair": "V–V", "distance_Å": 7.91, "neighbours": 6, "J_meV": 0.0}, {"pair": "V–V", "distance_Å": 9.32, "neighbours": 6, "J_meV": 0.0}]}, "structure": {"cell": {"a": 4.932, "c": 22.141}, "sites": [["Ba", "3a", 0, 0, 0], ["V", "3b", 0, 0, 0.5], ["S", "6c", 0, 0, 0.2449], ["O", "6c", 0, 0, 0.312], ["O", "18f", 0.0133, 0.2922, 0.2246]], "relaxed_in": "r²SCAN+U (U = 1 eV on V)", "starting_structure": "a calculated one from the Alexandria database"}, "ground_state": {"method": "r²SCAN+U", "program": "dft", "energy_above_hull_meV_per_atom": 44, "magnetic_order": "ferromagnetic", "kind_of_order_is_decided_in_this_method": false}, "notes_on_the_results": {"notes": ["All of one atom's couplings add up to: V +0.92 meV.", "In the model this order is stable against every small turn, so no spiral, canting or other order lies lower.", "In one direction its order has next to no stiffness, since its layers or chains are hardly coupled or since couplings cancel, and a lone layer or chain of such spins never quite orders. So the Monte Carlo's figure is only an estimate: the temperature at which the order spreads across the finite sample that was simulated, or across one of its layers. Whether and where the real crystal orders would depend on its anisotropy and on quantum fluctuations, which are left out.", "The magnons are from linear spin-wave theory without anisotropy. Their stiffness is the geometric mean of three principal values that run from 0.15 to 3.7 meV Å².", "The remaining notes are on the crystal's structure and ground state.", "The magnetic order is undecided, since the lowest states are too close to rank with confidence."]}, "run_times": {"this_property": ["r²SCAN+U single point, 6 runs (24 atoms, spin-polarised): from 8 s (49 k-points) to 12 s (36 k-points) on 16 vCPUs (AMD EPYC), summing to 62 s.", "UppASD, classical Heisenberg Monte Carlo temperature scan with the model's ground state and spin waves (1 spin and 9 couplings per cell, supercells of some thousands of spins): 34 s on 16 vCPUs (AMD EPYC).", "Together these used 26 vCPU-minutes."]}}